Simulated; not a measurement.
{"formula": "HgAsBr", "space_group": "P2_1/m", "property": "effective masses", "method": {"name": "r²SCAN+rVV10 without spin–orbit coupling or phonons, as the bare bands' conductivity masses, averaged over each edge's carriers at 300 K", "program": "The DFT code and BoltzTraP2 26.3.1", "known_error": "In our tests against HSE06 with spin–orbit coupling, r²SCAN's mean masses were 8% off for the electrons of 12 semiconductors and 13% off for the holes of nine, which were mostly too light."}, "notes": ["A carrier's mass is the harmonic mean over directions.", "The distance to the next band is the least at one k-point, among the states within 0.1 eV of the edge.", "Spin–orbit coupling on its heavy atoms can change the masses markedly.", "Coordinates of k are in the reciprocal axes of the conventional cell.", "The remaining notes are on the crystal's structure and ground state.", "The gap in r²SCAN+rVV10 is typically 20 to 30% too narrow, by our tests."], "values": {"electron_mass_mₑ": 0.32, "electron_masses_by_direction_mₑ": {"at 13° from the normal to the ab plane": 0.26, "along b": 0.27, "at 13° from a": 0.52}, "electron_density_of_states_mass_mₑ": 0.51, "effective_density_of_conduction_states_at_300_K_per_cm3": 9.1e+18, "conduction_bottom_at": "near k = (0.26, 0, 0.1)", "distance_to_the_next_conduction_band_eV": 0.6, "hole_mass_mₑ": 0.66, "hole_masses_by_direction_mₑ": {"at 6° from c": 0.32, "at 6° from the normal to the bc plane": 0.97, "along b": 2.5}, "hole_density_of_states_mass_mₑ": 0.9, "effective_density_of_valence_states_at_300_K_per_cm3": 2.1e+19, "valence_top_at": "zone-boundary point k = (0.5, 0, 0)", "distance_to_the_next_valence_band_eV": 0.94}, "structure": {"cell": {"a": 6.418, "b": 3.667, "c": 7.798, "beta": 101.4}, "sites": [["Hg", "2e", 0.2128, 0.25, 0.3376], ["As", "2e", 0.1335, 0.25, 0.0079], ["Br", "2e", 0.7222, 0.25, 0.3912]], "relaxed_in": "r²SCAN+rVV10", "starting_structure": "a calculated one from the Alexandria database"}, "ground_state": {"method": "r²SCAN+rVV10", "program": "dft", "energy_above_hull_meV_per_atom": 60, "magnetic_order": "none"}, "run_times": {"this_property": ["r²SCAN+rVV10 single point with band energies, 2 runs (6 atoms, 54 k-points): 11 s (bands at 1 k-point) and 13 s (bands at 84 k-points) on 4 vCPUs (Intel Xeon).", "r²SCAN+rVV10 single point with band energies, 4 runs (6 atoms, 54 k-points): from 6 s (bands at 249 k-points) to 10 s (bands at 320 k-points) on 16 vCPUs (Intel Xeon), summing to 31 s.", "BoltzTraP2, band interpolation and Boltzmann transport (6 atoms, 3 bands, 576 irreducible k-points): 8 s on 4 vCPUs (AMD EPYC).", "Together these used 10 vCPU-minutes."]}}